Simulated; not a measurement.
{"formula": "AgInF4", "space_group": "C2/c", "property": "spin–orbit splittings at the band edges", "method": {"name": "r²SCAN with spin–orbit coupling", "program": "dft", "known_error": "In our tests on 11 semiconductors with no atom heavier than tellurium, r²SCAN's split-off energies were typically 5% under the measured ones (in Carrier and Wei, arXiv:cond-mat/0403409), while its gaps are usually too narrow, and its spin splittings have had only one test against measurement (Sakano et al., arXiv:1205.3005)."}, "notes": ["The bands, and so the gap, were made self-consistent with spin–orbit coupling, with no atom moved.", "The crystal has an inversion, which with time reversal keeps every level twofold, so no band's spins are split.", "Coordinates of k are in the reciprocal axes of the conventional cell.", "The remaining notes are on the crystal's structure and ground state.", "r²SCAN puts Cu's and Ag's filled d levels too high, so such a compound's gap is typically 1 to 2 eV too narrow, and can close."], "structure": {"cell": {"a": 7.589, "b": 11.03, "c": 5.381, "beta": 129.71}, "sites": [["Ag", "4e", 0, 0.1393, 0.25], ["In", "4e", 0, 0.6005, 0.25], ["F", "8f", 0.1826, 0.2811, 0.7076], ["F", "8f", 0.2015, 0.4648, 0.236]], "relaxed_in": "r²SCAN", "starting_structure": "a calculated one, made by putting other elements into a structure from the Materials Project or the Crystallography Open Database and relaxing it with the learned potential PET-OMat"}, "values": {"r²SCAN_gap_without_the_coupling_eV": 1.46, "r²SCAN_gap_with_the_coupling_eV": 1.38, "valence_top_at": "near k = (0.28, 0.96, −0.19)", "conduction_bottom_at": "Γ", "valence_spin_splitting_meV": 0, "valence_spin_splitting_coefficient_α_eV_Å": 0, "conduction_spin_splitting_meV": 0, "conduction_spin_splitting_coefficient_α_eV_Å": 0}, "ground_state": {"method": "r²SCAN", "program": "dft", "energy_above_hull_meV_per_atom": 45, "magnetic_order": "none"}, "notes_on_the_results": {"notes": ["Without the coupling, neither edge is a threefold level that lies clear of the other bands, so no split-off energy is given.", "The remaining notes are on the crystal's structure and ground state.", "Another structure of this formula, one from OQMD in space group P2_1/c, lies 26 meV per atom below the crystal."]}, "run_times": {"this_property": ["r²SCAN+SOC single point with band energies (12 atoms, 48 k-points, with a search for the band edges over many further k-points): 15 s on 16 vCPUs (AMD EPYC)."]}}